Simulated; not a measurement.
{"formula": "KAt", "space_group": "Fm-3m", "property": "band gap under pressure", "method": {"name": "r²SCAN+rVV10, from cells of slightly less and more volume with the shape and atoms relaxed, at 0 K", "program": "dft", "known_error": "In our tests of r²SCAN on nine mostly stiff crystals without moments, the gap's dE/d ln V was on average 1.0 eV from the measured one and its dE/dP 7 meV per GPa, though a soft crystal's error per GPa can be many times that."}, "notes": ["The slopes leave out spin–orbit coupling, which can change them.", "The remaining notes are on the crystal's structure and ground state.", "Nearly all the compounds of At from which the hull is built are copies of like elements' compounds, so a missing competing phase is likelier than usual.", "Spin–orbit coupling, left out unless a result names it, is strong in At. In our r²SCAN tests it raised four astatides' formation energies by 0.2 eV per At atom, lowered KAtF₄'s by as much, and narrowed the astatides' gaps by up to 0.9 eV.", "The gap in r²SCAN+rVV10 is typically 20 to 30% too narrow, by our tests.", "With spin–orbit coupling a gap in r²SCAN+rVV10 is usually too narrow, so it needn't be nearer the real one than the gap without."], "structure": {"cell": {"a": 7.18}, "sites": [["K", "4a", 0, 0, 0], ["At", "4b", 0.5, 0.5, 0.5]], "relaxed_in": "r²SCAN+rVV10", "starting_structure": "a guess, made by putting other elements into another crystal's structure, with its cell estimated from like compounds, by learned potentials and a fit to DFT's volumes"}, "values": {"gap_slope_with_pressure_meV_per_GPa": 133, "gap_slope_with_log_volume_eV": -1.69, "least_direct_gap_slope_with_log_volume_eV": -1.69, "hydrostatic_bulk_modulus_GPa": 12.7}, "ground_state": {"method": "r²SCAN+rVV10", "program": "dft", "energy_above_hull_meV_per_atom": 0, "band_gap_eV": 3.57, "band_gap_with_spin_orbit_eV": 2.71, "magnetic_order": "none"}, "notes_on_the_results": {"notes": ["With 2% less and more volume (steps of 0.02 in ln V), and the shape and atoms relaxed, the pressure changes by +0.27 and −0.24 GPa, which is a bulk modulus of 12.7 GPa.", "The r²SCAN+rVV10 gap changes by +34 meV when squeezed and by −33 meV when stretched, so dE/d ln V is −1.69 eV and dE/dP is 133.4 meV per GPa.", "The gap stays direct, so the least direct gap has nearly the same slope."]}, "run_times": {"this_property": ["r²SCAN+rVV10 relaxation in a fixed cell, 3 runs (2 atoms, 432 k-points, 1 step): 11 to 12 s each on 4 vCPUs (Intel Xeon), summing to 34 s.", "r²SCAN+rVV10 single point with band energies, 3 runs (2 atoms, 5×5×5 k-mesh, bands at 20 k-points): 6 s each on 4 vCPUs (Intel Xeon), summing to 18 s.", "Together these used 3.5 vCPU-minutes."]}}